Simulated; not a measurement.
{"formula": "TlY(BO3)2", "space_group": "R-3", "property": "band gap", "method": {"name": "HSE06, without phonons or spin–orbit coupling, but for the values that name the coupling", "program": "dft", "known_error": "In our tests on 150 semiconductors to which it gave 1 to 4 eV, HSE06 missed the measured gap by 0.3 eV on average, and was up to about 1 eV too narrow in ionic ones."}, "notes": ["The change that spin–orbit coupling makes to the gap is from HSE06 made self-consistent with it.", "Coordinates of k are in the reciprocal axes of the conventional cell."], "values": {"band_gap_eV": 3.94, "gap_type": "indirect", "valence_top_at": "zone-boundary point k = (0.5, 0, 0.5)", "conduction_bottom_at": "Γ", "least_direct_gap_eV": 4.61, "least_direct_gap_at": "Γ", "band_gap_with_spin_orbit_eV": 3.94, "least_direct_gap_with_spin_orbit_eV": 4.61}, "structure": {"cell": {"a": 4.979, "c": 16.375}, "sites": [["Tl", "3a", 0, 0, 0], ["Y", "3b", 0, 0, 0.5], ["B", "6c", 0, 0, 0.253], ["O", "18f", 0.0037, 0.2784, 0.2512]], "relaxed_in": "r²SCAN", "starting_structure": "a calculated one, made by putting other elements into a structure from the Materials Project or the Crystallography Open Database and relaxing it with the learned potential PET-OMat"}, "ground_state": {"method": "r²SCAN", "program": "dft", "energy_above_hull_meV_per_atom": 13, "band_gap_eV": 2.85, "band_gap_with_spin_orbit_eV": 2.85, "magnetic_order": "none"}, "run_times": {"this_property": ["HSE06 single point with band energies, 2 runs (10 atoms): 9 s (36 k-points, bands at 1 k-point) and 16 s (81 k-points, bands at 4 k-points) on 16 vCPUs (Intel Xeon).", "HSE06+SOC single point with band energies (10 atoms, 36 k-points, bands at 1 k-point): 37 s on 16 vCPUs (Intel Xeon).", "Together these used 17 vCPU-minutes."]}}